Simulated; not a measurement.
{"series": "Core levels of the products of the adsorption of the hydrogen halides on bare Ta(110)", "what_changes": "the halogen", "about": "These values are gathered from the members' own records, and the series may have further members that aren't given here. A pair of members is compared in the methods that have both. The methods disagree on it if two put it in opposite orders, each by more than any stated margin, and it's otherwise too close to tell if one is within that margin. Signs are counted likewise. A percentage is null where the mean size is within the margin. Agreement between methods doesn't show that they're right.", "quantities": [{"quantity": "shift of the named atom's line from the free molecule's, in eV", "methods_and_checks": ["Plane-wave PAW DFT in VASP 6.6.1, as the difference of total energies with and without a core hole, corrected on a surface for the hole's periodic images. Each functional takes the same structure, which r²SCAN+rVV10 in our DFT code relaxed, mostly from a learned potential's proposal. Each element's binding energies are tied to one measured line, so the functionals' agreement on their size shows little, and it's their changes between members that test them. The runs have a frozen core, and on our test molecules r²SCAN's 2p shifts of Al, Si, P and S were on average 6 to 7% larger than all-electron PySCF's, by up to 0.6 eV, and some metals' were off by as large a share or more. A small shift whose initial- and final-state parts nearly cancel can be off by a larger one. A member with unlike atoms of an element gives the sort that its note names. Unless the quantity names an element, that atom can be of another element from one member to the next, as the one that binds comes first. Outside metals each face has its own zero, its vacuum level, so a change of binding energy between faces includes that of their potentials, and spectra wouldn't show it as it stands. Members can differ in their site and coverage, and their own records have the known errors."], "members": [{"member": "HF", "note": "1s of F, bonded to 3 Ta of the surface; counted from free HF's F bonded to H; its sort is unchecked against measurements", "r²SCAN": -4.08, "RPBE": -4.37, "PBEsol": -4.03}, {"member": "HCl", "note": "2p3/2 of Cl, bonded to 3 Ta of the surface; counted from free HCl's Cl bonded to H", "r²SCAN": -2.71, "RPBE": -2.93, "PBEsol": -2.69}, {"member": "HBr", "note": "3d5/2 of Br, bonded to 4 Ta of the surface; counted from free HBr's Br bonded to H", "r²SCAN": -2.37, "RPBE": -2.54, "PBEsol": -2.35}], "agreement": {"margin": 0.1, "all methods": {"on_each_member's_sign": {"agree": 3, "disagree": 0}, "on_each_pair's_order": {"agree": 3, "disagree": 0}}, "RPBE against r²SCAN": {"on_each_member's_sign": {"agree": 3, "disagree": 0}, "on_each_pair's_order": {"agree": 3, "disagree": 0}, "mean_difference": -0.227, "mean_absolute_difference_as_percent_of_the_mean_size": 7.4, "mean_absolute_difference_in_changes_between_members_as_percent_of_their_mean_size": 7.0}, "PBEsol against r²SCAN": {"on_each_member's_sign": {"agree": 3, "disagree": 0}, "on_each_pair's_order": {"agree": 3, "disagree": 0}, "mean_difference": 0.03, "mean_absolute_difference_as_percent_of_the_mean_size": 1.0, "mean_absolute_difference_in_changes_between_members_as_percent_of_their_mean_size": 1.8}}}, {"quantity": "shift from the substrate's own line, of a surface atom that the species has changed, in eV", "methods_and_checks": ["Plane-wave PAW DFT in VASP 6.6.1, as the difference of total energies with and without a core hole, corrected on a surface for the hole's periodic images. Each functional takes the same structure, which r²SCAN+rVV10 in our DFT code relaxed, mostly from a learned potential's proposal. Each element's binding energies are tied to one measured line, so the functionals' agreement on their size shows little, and it's their changes between members that test them. The runs have a frozen core, and on our test molecules r²SCAN's 2p shifts of Al, Si, P and S were on average 6 to 7% larger than all-electron PySCF's, by up to 0.6 eV, and some metals' were off by as large a share or more. A small shift whose initial- and final-state parts nearly cancel can be off by a larger one. A member with unlike atoms of an element gives the sort that its note names. Unless the quantity names an element, that atom can be of another element from one member to the next, as the one that binds comes first. Outside metals each face has its own zero, its vacuum level, so a change of binding energy between faces includes that of their potentials, and spectra wouldn't show it as it stands. Members can differ in their site and coverage, and their own records have the known errors."], "members": [{"member": "HF", "note": "4f7/2 of surface Ta bonded to H and 10 Ta, and to F of the species; its sort is unchecked against measurements", "r²SCAN": 0.66, "RPBE": 0.62, "PBEsol": 0.62}, {"member": "HCl", "note": "4f7/2 of surface Ta bonded to 10 Ta, and to Cl of the species", "r²SCAN": 0.51, "RPBE": 0.47, "PBEsol": 0.48}, {"member": "HBr", "note": "4f7/2 of surface Ta bonded to 10 Ta, and to Br of the species", "r²SCAN": 0.49, "RPBE": 0.45, "PBEsol": 0.45}], "agreement": {"margin": 0.1, "all methods": {"on_each_member's_sign": {"agree": 3, "disagree": 0}, "on_each_pair's_order": {"agree": 2, "disagree": 0, "too_close_to_tell": 1}}, "RPBE against r²SCAN": {"on_each_member's_sign": {"agree": 3, "disagree": 0}, "on_each_pair's_order": {"agree": 2, "disagree": 0, "too_close_to_tell": 1}, "mean_difference": -0.04, "mean_absolute_difference_as_percent_of_the_mean_size": 7.2, "mean_absolute_difference_in_changes_between_members_as_percent_of_their_mean_size": 0.0}, "PBEsol against r²SCAN": {"on_each_member's_sign": {"agree": 3, "disagree": 0}, "on_each_pair's_order": {"agree": 2, "disagree": 0, "too_close_to_tell": 1}, "mean_difference": -0.0367, "mean_absolute_difference_as_percent_of_the_mean_size": 6.6, "mean_absolute_difference_in_changes_between_members_as_percent_of_their_mean_size": 5.9}}}]}